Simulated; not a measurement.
{"formula": "KNaC2", "space_group": "Pnma", "property": "large polarons", "method": {"name": "r²SCAN, by Fröhlich's model and Feynman's solution of it, from the band masses, the Born charges and the vibrations at Γ", "program": "dft", "known_error": "In our tests on six simple semiconductors and halides, the electrons' coupling lay within 20% of the value that follows from measurements in five (listed by Devreese, arXiv:cond-mat/0004497) and was half of it in CuCl (whose measured phonon we took from memory), and holes, edges of d or f bands and compounds of Pb, Bi or Po weren't tested."}, "notes": ["Masses are in electron masses, at the polar phonons' energy from each band edge, and α is the Fröhlich coupling. The model leaves out short-range forces, which can trap a carrier whatever its α.", "Here k is in the reciprocal vectors of the cell that is given.", "The remaining notes are on the crystal's structure and ground state.", "The gap in r²SCAN is typically 20 to 30% too narrow, by our tests."], "caution": "Some of these results are doubtful; see the notes after them.", "structure": {"cell": {"a": 7.358, "b": 5.472, "c": 7.597}, "sites": [["K", "4c", 0.0033, 0.25, 0.1918], ["Na", "4c", 0.1406, 0.25, 0.5987], ["C", "8d", 0.2155, 0.6352, 0.4112]], "relaxed_in": "r²SCAN", "starting_structure": "a calculated one from the Materials Cloud three-dimensional crystals database, as copied in the data set Massive Atomic Diversity"}, "values": {"electron_frohlich_coupling": 5.26, "electron_polaron_binding_meV": 221, "electron_polaron_mass_m_e": null, "hole_frohlich_coupling": 6.96, "hole_polaron_binding_meV": null, "hole_polaron_mass_m_e": null, "mean_longitudinal_polar_phonon_meV": 39}, "ground_state": {"method": "r²SCAN", "program": "dft", "energy_above_hull_meV_per_atom": 133, "magnetic_order": "none"}, "notes_on_the_results": {"notes": ["ε∞ is 2.68 and ε₀ is 6.58, and 1/ε∞ − 1/ε₀, as a mean over directions, is 0.222. The longitudinal polar modes that screen most lie at about 40 meV.", "Electrons, at Γ: the conductivity mass is 1.4, and α uses ⟨√m⟩² = 1.6. Summed over the polar modes, α is 5.26, and with a mean phonon of 39 meV the length √(ħ/2mω) is 7.9 Å. The polaron is bound by 221 meV, and its mass is 9.1. With the band's anisotropy, the coupling is taken to add to the polaron's mass as α = 5.94 would in a round band. By direction and band, the masses run from about 0.89 to 5.1 or more, so one mass stands for them only roughly. The polaron's mass counts as no value, since at so strong a coupling it rises steeply with any error in α, and the carrier may trap itself. Another valley at a point near k = (0, 0.49, 0.31), 0.08 eV further from the gap, is left out.", "Holes, at a point near k = (0, 0.4, 0): the conductivity mass is 2.1, and α uses ⟨√m⟩² = 2.7. Summed over the polar modes, α is 6.96, and with a mean phonon of 39 meV the length √(ħ/2mω) is 6.0 Å. The polaron is bound by 313 meV, and its mass is 150. With the band's anisotropy, the coupling is taken to add to the polaron's mass as α = 9.22 would in a round band. By direction and band, the masses run from about 0.82 to 6.5 or more, so one mass stands for them only roughly. The polaron's binding and mass count as no value, since so strongly coupled a carrier may well trap itself and hop, which a large polaron's model doesn't describe."]}, "run_times": {"this_property": ["r²SCAN DFPT Γ-point phonons, permittivity and Born charges with their ground state (16 atoms, 45 k-points, further k-points of its own for the field's response): 34 s on 16 vCPUs (Intel Xeon).", "r²SCAN single point with band energies, 2 runs (16 atoms, 45 k-points): 4 s (bands at 98 k-points) and 9 s (bands at 56 k-points) on 16 vCPUs.", "r²SCAN single point with band energies, 2 runs (16 atoms, 45 k-points, bands at 15 k-points): 11 to 15 s each on 4 vCPUs (Intel Xeon).", "Together these used 14 vCPU-minutes."]}}